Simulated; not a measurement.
{"formula": "Co2NbAl", "space_group": "Fm-3m", "property": "plasma frequency and Fermi velocity", "method": {"name": "r²SCAN", "program": "The DFT code and BoltzTraP2 26.3.1", "known_error": "In our tests on 28 metals, its plasma frequencies missed the measured ones by 13% in the median and were mostly too high, most of all in the magnets Fe and FeSn, at 1.7 and 2.6 times the measured."}, "notes": ["BoltzTraP2 interpolated the bands from 145 irreducible k-points. The sums over the Fermi surface are at 300 K, without spin–orbit coupling. The plasma frequency is Drude's, unscreened. All electrons are taken to have one mean free path λ, which isn't calculated. Correlations that make electrons heavier are left out.", "These are the figures of the magnetic order that is given, and can change much with that order.", "The remaining notes are on the crystal's structure and ground state.", "r²SCAN can give a metal moments that are too large, or that the real one lacks, and can choose the wrong order."], "structure": {"cell": {"a": 5.935}, "sites": [["Co", "8c", 0.25, 0.25, 0.25], ["Nb", "4a", 0, 0, 0], ["Al", "4b", 0.5, 0.5, 0.5]], "relaxed_in": "r²SCAN", "starting_structure": "a calculated one from the Materials Project"}, "values": {"plasma_frequency_eV": 3.03, "rms_fermi_velocity_1e5_m_per_s": 4.75, "resistivity_times_mean_free_path_1e-16_ohm_m2": 25.9, "spin_polarisation_of_current_percent": 100}, "ground_state": {"method": "r²SCAN", "program": "dft", "energy_above_hull_meV_per_atom": 0, "magnetic_order": "ferromagnetic"}, "notes_on_the_results": {"notes": ["The mean plasma frequency is 3.03 eV for the majority spin and 0.00 eV for the minority spin, which add in squares. In these sums the two spins have 0.20 and 0.00 states per eV and atom. With one relaxation time, the current's spin polarisation is 100%, in favour of the majority spin."]}, "run_times": {"this_property": ["r²SCAN single point with band energies, 3 runs (4 atoms, 16×16×16 k-mesh, spin-polarised): from 17 s (bands at 56 k-points) to 22 s (bands at 320 k-points) on 4 vCPUs (AMD EPYC), summing to 56 s.", "BoltzTraP2, band interpolation and Boltzmann transport, 2 runs (4 atoms): 9 s (8 bands, 145 irreducible k-points) and 13 s (7 bands, 56 irreducible k-points) on 4 vCPUs (Intel Xeon).", "Together these used 5.2 vCPU-minutes."]}}